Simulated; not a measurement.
{"material": "P4₂/n Ag₄SiO₄(110) on P2₁2₁2₁ Ag₂SiO₃(010)", "family": "junctions of semiconductors and insulators", "design": {"substrate": "Ag2SiO3", "film": "Ag4SiO4", "fit": 1}, "method": "One abrupt interface between two stoichiometric slabs in vacuum, at 0 K, with the film strained to the substrate. Indices are on the axes of each space group's standard setting. Each crystal was relaxed beforehand in r²SCAN+rVV10 in VASP. The learned potential PET-MAD ranked its faces and endings, and with D3 chose the arrangement, and but for magnetic metals and some other magnets set the film's thinning and inner displacements and each slab's far face, which DFT holds as they are. r²SCAN+rVV10 in our DFT code (PAW, 480 eV, dipole correction) relaxed up to 6 Å on each side of the interface, and the same atoms of each slab alone, for up to three pairs of endings. The values are those of the pair with the highest work of separation less the cost of its two cuts, which is the potential's less what the bare slabs gain in DFT. Band edges are those of the unstrained bulk crystals in HSE06, plus any spin–orbit shift from r²SCAN in VASP, lined up by the atoms' potentials in each slab's middle, and followed to the interface along any field there.", "check_against_measurements": {"summary": "The valence offsets were compared with published measurements on 103 pairs, whatever face was measured, and the conduction offsets on 40, many of them derived from measured gaps. They were 0.91 and 0.93 eV off (root mean square). Half of the valence offsets were within 0.38 eV, but 19 missed by over 1 eV, and the worst by 3.9 eV. Sorted afterwards, those with a face that is said to be made neutral by a partly filled plane, or with a warning of a field, did no better than predicting no change, and those with a gap of over 6 eV were about 1.2 eV off. The work and the dipole are unchecked. About a fifth of the library was added after this comparison: most of its magnets, ordered alloys and semimetals, every crystal of over 24 atoms, and those with Pr, Nd or a noble gas.", "properties": {"valence offset": {"bar": "missed, with a mean error in a change of 0.92 eV, against a bar of 0.35 and 1.76 for predicting no change", "least_change_taken_as_resolved": "0.95 eV"}, "conduction offset": {"bar": "missed, with a mean error in a change of 0.70 eV, against a bar of 0.35 and 1.42 for predicting no change", "least_change_taken_as_resolved": "0.95 eV"}}}, "warnings": ["Nothing tests how far the two crystals would react in time, or whether this interface could be grown. Other faces, endings or oxygen contents can give very different values."], "caution": "Some of these results are doubtful; see the notes after them.", "substrate": {"formula": "Ag2SiO3", "space_group": "P2_12_12_1", "lattice_lengths_A": [4.551, 6.998, 9.953], "face": "(010)", "cells_in_the_ending": 1, "outer_planes_before_relaxing": "AgO, AgSiO at 1.7 Å, O at 2.0 Å, O₂ at 3.0 Å (the cut goes through a plane of Ag₂O, and leaves it partly filled, with AgO)", "on_the_relaxed_bare_face": "each element's outermost atom lies at a depth of 0.0 Å for O, 0.3 Å for Ag and 1.5 Å for Si", "hse06_gap_eV": 2.02, "r2scan_rvv10_gap_without_spin_orbit_coupling_eV": 0.99, "spin_orbit_coupling_included": true, "bare_ionisation_energy_eV": 6.86, "bare_electron_affinity_eV": 4.84}, "film": {"formula": "Ag4SiO4", "space_group": "P4_2/n", "lattice_lengths_A": [7.396, 7.396, 4.676], "face": "(110)", "cells_in_the_ending": 1, "outer_planes_before_relaxing": "Ag₂, Ag₂O₂ at 1.1 Å, O₂ at 1.7 Å, Si₂ at 2.3 Å", "on_the_relaxed_bare_face": "each element's outermost atom lies at a depth of 0.0 Å for Ag, 0.6 Å for O and 1.9 Å for Si", "note": "The lattice lengths are the unstrained crystal's, and the bare levels the strained film's.", "hse06_gap_eV": 1.8, "r2scan_rvv10_gap_without_spin_orbit_coupling_eV": 0.93, "spin_orbit_coupling_included": true, "bare_ionisation_energy_eV": 5.21, "bare_electron_affinity_eV": 3.41}, "fit": "1 cell of Ag₄SiO₄(110) on 1 of Ag₂SiO₃(010), with [001] along [100], in 45.3 Å² and 174 atoms; the film is strained by −2.7% and −4.9% in the plane and +4.8% along its normal", "values": {"valence_offset_eV": 0.43, "conduction_offset_eV": 0.21, "work_of_separation_J_per_m2": 1.22, "shortest_distance_across_A": 2.15, "interface_dipole_eV": -1.21, "alignment": "staggered (type II), with the lower conduction edge in Ag₂SiO₃ and the higher valence edge in Ag₄SiO₄"}, "standard_errors": {}, "definitions": {"valence_offset_eV": "The film's valence edge less the substrate's.", "conduction_offset_eV": "The film's conduction edge less the substrate's.", "work_of_separation_J_per_m2": "The energy to part the interface into two relaxed slabs, with the film still strained.", "shortest_distance_across_A": "The shortest distance between an atom of the substrate and one of the film.", "interface_dipole_eV": "How far joining raises the film's levels against the substrate's, from where a common vacuum level puts them."}, "search": ["the learned potential PET-MAD, with D3's dispersion, relaxed 32 placings, and has a work of separation of 1.27 J/m² for this one", "Ag₂SiO₃ ends, before relaxing and in one cell of its face, in AgO, AgSiO at 1.7 Å, O at 2.0 Å, O₂ at 3.0 Å (the cut goes through a plane of Ag₂O, and leaves it partly filled, with AgO)", "Ag₄SiO₄ ends, before relaxing and in one cell of its face, in Ag₂, Ag₂O₂ at 1.1 Å, O₂ at 1.7 Å, Si₂ at 2.3 Å"], "other_endings": [], "bonding": "shortest distance across 2.15 Å (Ag–O, the film's atom first); contacts within 1.17 times their covalent radii and 0.7 Å of both atoms' shortest: Ag–O 4.4 per nm² at 2.15–2.45 Å, O–Ag 2.2 per nm² at 2.27 Å, Ag–Ag 11.0 per nm² at 2.74–3.07 Å", "structure": {"cell_A": [[4.551, 0.0, 0.0], [0.0, 9.953, 0.0], [0.0, 0.0, 67.2]], "symbols": "Ag O Ag Si O O O O Si Ag Ag O O Ag Ag Si O O O O Si Ag Ag O O Ag Ag Si O O O O Si Ag Ag O O Ag Ag Si O O O O Si Ag Ag O O Ag Ag Si O O O O Si Ag Ag O O Ag Ag Si O O O O Si Ag Ag O O Ag Ag Si O O O O Si Ag O Ag Ag Ag O O Ag Ag O O Si Si O O Ag Ag O O Ag Ag Ag Ag O O Ag Ag O O Si Si O O Ag Ag O O Ag Ag Ag Ag O O Ag Ag O O Si Si O O Ag Ag O O Ag Ag Ag Ag O O Ag Ag O O Si Si O O Ag Ag O O Ag Ag Ag Ag O O Ag Ag O O Si Si O O Ag Ag O O Ag Ag", "substrate_atoms": 84, "positions_from_the_learned_potential_A": [[1.98, 6.81, 7.96], [0.23, 5.71, 7.64], [0.62, 8.76, 9.42], [4.21, 5.6, 9.12], [3.55, 7.1, 9.46], [3.06, 4.46, 9.34], [0.78, 5.33, 10.31], [1.32, 2.73, 10.46], [1.98, 4.21, 10.54], [2.67, 1.15, 10.67], [2.32, 7.5, 11.17], [4.14, 9.67, 11.18], [2.63, 4.5, 12.0], [4.45, 2.78, 12.22], [4.12, 5.96, 12.58], [0.22, 9.34, 12.62], [0.86, 7.84, 12.72], [1.37, 0.5, 12.97], [3.65, 9.44, 13.82], [3.2, 2.1, 14.06], [2.51, 0.63, 14.15], [1.83, 3.81, 14.21], [2.18, 7.18, 14.47], [0.41, 5.34, 14.68], [1.86, 0.36, 15.6], [0.1, 2.2, 15.8], [0.45, 8.78, 16.06], [4.32, 5.61, 16.12], [3.62, 7.08, 16.21], [3.18, 4.46, 16.46], [0.9, 5.49, 17.31], [1.35, 2.88, 17.56], [2.04, 4.35, 17.65], [2.72, 1.17, 17.71], [2.37, 7.75, 17.97], [4.14, 9.59, 18.18], [2.69, 4.61, 19.09], [4.45, 2.77, 19.3], [4.1, 6.15, 19.56], [0.23, 9.32, 19.62], [0.93, 7.85, 19.71], [1.38, 0.51, 19.95], [3.65, 9.44, 20.81], [3.2, 2.1, 21.06], [2.51, 0.63, 21.15], [1.83, 3.81, 21.2], [2.18, 7.18, 21.47], [0.41, 5.34, 21.67], [1.86, 0.36, 22.59], [0.1, 2.2, 22.8], [0.45, 8.78, 23.06], [4.32, 5.61, 23.12], [3.62, 7.08, 23.2], [3.18, 4.46, 23.45], [0.9, 5.49, 24.31], [1.35, 2.88, 24.56], [2.04, 4.35, 24.65], [2.72, 1.17, 24.7], [2.37, 7.75, 24.97], [4.14, 9.59, 25.17], [2.69, 4.61, 26.09], [4.45, 2.77, 26.3], [4.1, 6.15, 26.56], [0.23, 9.32, 26.62], [0.93, 7.85, 26.7], [1.36, 0.51, 27.02], [3.64, 9.41, 27.79], [3.19, 2.07, 28.1], [2.52, 0.59, 28.2], [1.76, 3.81, 28.2], [2.21, 7.16, 28.43], [0.4, 5.48, 28.66], [1.98, 0.27, 29.67], [4.53, 2.25, 29.85], [0.59, 8.72, 30.07], [4.22, 5.78, 30.06], [3.62, 7.28, 30.21], [2.97, 4.71, 30.22], [0.71, 5.56, 31.31], [1.34, 2.93, 31.35], [1.9, 4.44, 31.46], [3.23, 9.81, 31.65], [2.67, 4.61, 32.84], [3.41, 2.4, 32.53], [3.74, 7.99, 59.56], [0.86, 3.02, 59.56], [3.96, 1.49, 58.96], [0.64, 6.46, 58.95], [0.83, 0.04, 58.61], [3.77, 5.01, 58.6], [2.14, 8.43, 58.19], [2.45, 3.46, 58.18], [3.27, 2.16, 57.62], [1.33, 7.14, 57.62], [2.32, 1.02, 56.97], [2.29, 6.0, 56.98], [3.57, 9.31, 56.3], [1.04, 4.33, 56.29], [0.36, 7.63, 56.39], [4.24, 2.66, 56.39], [1.33, 1.17, 55.15], [3.28, 6.15, 55.16], [3.25, 3.24, 54.53], [1.36, 8.21, 54.53], [4.26, 6.66, 53.38], [0.35, 1.69, 53.38], [1.0, 4.99, 53.37], [3.61, 0.02, 53.38], [2.22, 3.38, 52.7], [2.4, 8.35, 52.7], [3.35, 7.17, 52.12], [1.26, 2.19, 52.12], [2.4, 5.98, 51.54], [2.21, 1.0, 51.54], [3.61, 4.36, 50.88], [1.0, 9.33, 50.88], [0.35, 2.69, 50.86], [4.26, 7.67, 50.86], [1.35, 6.13, 49.71], [3.26, 1.15, 49.71], [3.25, 8.21, 49.06], [1.36, 3.23, 49.05], [4.26, 1.68, 47.9], [0.35, 6.67, 47.9], [1.0, 0.02, 47.89], [3.61, 5.0, 47.9], [2.22, 8.35, 47.22], [2.4, 3.38, 47.22], [3.35, 2.19, 46.64], [1.26, 7.17, 46.64], [2.4, 1.0, 46.06], [2.21, 5.98, 46.06], [3.61, 9.34, 45.4], [1.0, 4.36, 45.4], [0.35, 7.67, 45.38], [4.26, 2.7, 45.38], [1.35, 1.15, 44.23], [3.26, 6.13, 44.23], [3.25, 3.24, 43.58], [1.36, 8.21, 43.58], [4.26, 6.66, 42.42], [0.35, 1.69, 42.42], [1.0, 4.99, 42.41], [3.61, 0.02, 42.42], [2.22, 3.38, 41.74], [2.4, 8.35, 41.74], [3.35, 7.17, 41.16], [1.26, 2.19, 41.16], [2.4, 5.98, 40.58], [2.21, 1.0, 40.58], [3.61, 4.36, 39.92], [1.0, 9.33, 39.92], [0.35, 2.69, 39.9], [4.26, 7.67, 39.9], [1.4, 6.16, 38.71], [3.23, 1.16, 38.76], [3.3, 8.26, 38.1], [1.36, 3.25, 38.08], [4.22, 1.62, 36.97], [0.41, 6.87, 36.94], [1.08, 0.11, 36.86], [3.76, 5.11, 36.83], [2.34, 8.5, 36.24], [2.53, 3.43, 36.33], [3.4, 2.2, 35.67], [1.36, 7.3, 35.66], [2.41, 1.1, 35.0], [2.29, 6.07, 35.21], [3.64, 9.39, 34.46], [1.08, 4.4, 34.69], [0.54, 7.87, 34.37], [4.43, 2.68, 34.52], [1.04, 0.86, 33.13], [3.9, 6.29, 33.47]], "relaxed_positions_A": [[1.98, 6.81, 7.96], [0.23, 5.71, 7.64], [0.62, 8.76, 9.42], [4.21, 5.6, 9.12], [3.55, 7.1, 9.46], [3.06, 4.46, 9.34], [0.78, 5.33, 10.31], [1.32, 2.73, 10.46], [1.98, 4.21, 10.54], [2.67, 1.15, 10.67], [2.32, 7.5, 11.17], [4.14, 9.67, 11.18], [2.63, 4.5, 12.0], [4.45, 2.78, 12.22], [4.12, 5.96, 12.58], [0.22, 9.34, 12.62], [0.86, 7.84, 12.72], [1.37, 0.5, 12.97], [3.65, 9.44, 13.82], [3.2, 2.1, 14.06], [2.51, 0.63, 14.15], [1.83, 3.81, 14.21], [2.18, 7.18, 14.47], [0.41, 5.34, 14.68], [1.86, 0.36, 15.6], [0.1, 2.2, 15.8], [0.45, 8.78, 16.06], [4.32, 5.61, 16.12], [3.62, 7.08, 16.21], [3.18, 4.46, 16.46], [0.9, 5.49, 17.31], [1.35, 2.88, 17.56], [2.04, 4.35, 17.65], [2.72, 1.17, 17.71], [2.37, 7.75, 17.97], [4.14, 9.59, 18.18], [2.69, 4.61, 19.09], [4.45, 2.77, 19.3], [4.1, 6.15, 19.56], [0.23, 9.32, 19.62], [0.93, 7.85, 19.71], [1.38, 0.51, 19.95], [3.65, 9.44, 20.81], [3.2, 2.1, 21.06], [2.51, 0.63, 21.15], [1.83, 3.81, 21.2], [2.18, 7.18, 21.47], [0.41, 5.34, 21.67], [1.86, 0.36, 22.59], [0.1, 2.2, 22.8], [0.45, 8.78, 23.06], [4.32, 5.61, 23.12], [3.62, 7.08, 23.2], [3.18, 4.46, 23.45], [0.9, 5.49, 24.31], [1.35, 2.88, 24.56], [2.04, 4.35, 24.65], [2.72, 1.17, 24.7], [2.37, 7.75, 24.97], [4.14, 9.59, 25.17], [2.69, 4.61, 26.09], [4.45, 2.77, 26.3], [4.1, 6.15, 26.56], [0.23, 9.32, 26.62], [0.93, 7.85, 26.7], [1.35, 0.51, 27.03], [3.64, 9.41, 27.79], [3.2, 2.08, 28.1], [2.52, 0.6, 28.19], [1.76, 3.84, 28.18], [2.21, 7.15, 28.43], [0.4, 5.49, 28.67], [1.98, 0.28, 29.67], [4.56, 2.26, 29.82], [0.57, 8.74, 30.05], [4.21, 5.78, 30.07], [3.61, 7.29, 30.21], [2.97, 4.71, 30.23], [0.7, 5.55, 31.31], [1.33, 2.92, 31.35], [1.89, 4.44, 31.47], [3.18, 9.77, 31.64], [2.66, 4.6, 32.86], [3.46, 2.38, 32.47], [3.73, 8.02, 59.54], [0.85, 3.05, 59.55], [3.95, 1.52, 58.94], [0.64, 6.49, 58.94], [0.82, 0.07, 58.59], [3.76, 5.04, 58.59], [2.14, 8.46, 58.17], [2.44, 3.48, 58.16], [3.27, 2.19, 57.61], [1.32, 7.16, 57.61], [2.31, 1.04, 56.96], [2.29, 6.02, 56.96], [3.57, 9.33, 56.28], [1.03, 4.36, 56.27], [0.36, 7.66, 56.38], [4.24, 2.69, 56.38], [1.33, 1.2, 55.14], [3.27, 6.17, 55.14], [3.25, 3.26, 54.52], [1.35, 8.24, 54.52], [4.26, 6.69, 53.36], [0.34, 1.72, 53.36], [0.99, 5.02, 53.36], [3.61, 0.05, 53.36], [2.21, 3.4, 52.68], [2.39, 8.38, 52.69], [3.34, 7.19, 52.11], [1.26, 2.22, 52.11], [2.39, 6.0, 51.53], [2.21, 1.03, 51.53], [3.61, 4.39, 50.86], [0.99, 9.36, 50.86], [0.35, 2.72, 50.85], [4.25, 7.7, 50.85], [1.34, 6.16, 49.69], [3.25, 1.18, 49.7], [3.25, 8.24, 49.04], [1.35, 3.26, 49.04], [4.26, 1.71, 47.89], [0.34, 6.69, 47.88], [0.99, 0.04, 47.88], [3.61, 5.02, 47.88], [2.21, 8.38, 47.2], [2.39, 3.4, 47.21], [3.34, 2.22, 46.63], [1.26, 7.19, 46.63], [2.39, 1.03, 46.05], [2.21, 6.0, 46.05], [3.61, 9.36, 45.38], [0.99, 4.38, 45.38], [0.35, 7.7, 45.37], [4.25, 2.72, 45.37], [1.34, 1.18, 44.22], [3.25, 6.15, 44.22], [3.25, 3.26, 43.56], [1.35, 8.24, 43.56], [4.26, 6.69, 42.41], [0.34, 1.72, 42.41], [0.99, 5.02, 42.4], [3.61, 0.05, 42.4], [2.21, 3.4, 41.72], [2.39, 8.38, 41.73], [3.34, 7.19, 41.15], [1.26, 2.22, 41.15], [2.39, 6.0, 40.57], [2.21, 1.03, 40.57], [3.61, 4.39, 39.9], [0.99, 9.36, 39.9], [0.35, 2.72, 39.89], [4.25, 7.7, 39.89], [1.37, 6.16, 38.71], [3.25, 1.17, 38.76], [3.28, 8.31, 38.09], [1.36, 3.3, 38.06], [4.25, 1.64, 36.97], [0.39, 6.89, 36.94], [1.1, 0.11, 36.89], [3.75, 5.11, 36.87], [2.33, 8.48, 36.19], [2.54, 3.43, 36.28], [3.42, 2.19, 35.66], [1.34, 7.29, 35.66], [2.44, 1.07, 35.0], [2.25, 6.04, 35.21], [3.66, 9.37, 34.46], [1.07, 4.37, 34.71], [0.52, 7.82, 34.34], [4.45, 2.66, 34.49], [1.08, 0.87, 33.17], [3.89, 6.25, 33.47]], "largest_force_eV_per_A": 0.023}, "notes_on_the_results": {"warnings": ["Ag₂SiO₃'s bare levels, and so the dipole, are those of its partly filled plane, and may be far from a real surface's. So may the line-up, where the crystals hardly bond.", "The joined cell has next to no gap in r²SCAN, so the offsets depend on how the states there are filled.", "The joined cell has rearranged, moving an atom of Ag in Ag₂SiO₃ by 1.4 Å, and another search could end elsewhere.", "The crystals have begun to react or mix, and the values include that. These atoms have lost at least half of their shortest bonds to their own crystal, and are bonded to the other: 1 Ag of Ag₂SiO₃ (from O to Ag).", "The calculated cell of Ag₄SiO₄ differs in shape from its measured one by over 5%, so the fit and the strains may not be the real crystal's."]}, "run_times": ["structure search with the learned potential PET-MAD and D3 (174 atoms): 527 s on 16 vCPUs (AMD EPYC).", "r²SCAN+rVV10 potentials and edges of a bulk crystal in our DFT code, 2 runs (18 to 24 atoms): 8 to 16 s each on 16 vCPUs (AMD EPYC).", "HSE06 band edges of a bulk crystal in our DFT code (24 atoms): 9 s on 60 vCPUs (AMD EPYC).", "HSE06 band edges of a bulk crystal in our DFT code (18 atoms): 10 s on 16 vCPUs (AMD EPYC).", "r²SCAN+rVV10 relaxation of a slab in our DFT code, 3 runs (84 to 174 atoms): 73 to 487 s each on 16 vCPUs (AMD EPYC).", "r²SCAN+rVV10 single point of a slab in our DFT code, 3 runs (84 to 174 atoms): 42 to 282 s each on 16 vCPUs (AMD EPYC, Intel Xeon)."]}